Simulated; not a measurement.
{"fragment": "B", "formula": "B", "face": "W(110)", "about": "Part of a network of reactions for the thermal atomic layer deposition of W on itself. The slab was cut from the crystal at rev-vdW-DF2's lattice (a = 3.172 Å), and is 6.7 Å thick, with its lowest 50% of atoms held. In rev-vdW-DF2's tests of this slab with Cl, CO and an adatom, a finer k-mesh than the energies' moved an energy of adsorption by up to 0.04 eV (2.1%), a wider cell (where the site was the same) by 0.010 eV (0.5%), and more held layers by 0.02 eV (0.8%), where the percentages are of those energies' mean size.", "method": "Plane-wave PAW DFT. rev-vdW-DF2 made the structures and vibrations, from starts that learned potentials proposed, and r²SCAN+rVV10, optB88-vdW and RPBE are single points on those structures. optB88-vdW is close kin to rev-vdW-DF2, so their agreement shows little, and RPBE has no dispersion, so it binds large fragments too weakly. A star marks what is adsorbed. Each fragment is alone in its cell on a clean face, where a film that grows is crowded and rough. Energies are electronic, with no zero-point energy unless they say so. The slab is W64, with its lowest 32 atoms held, in a cell of 1.14 nm² by 20 Å, with a dipole correction. Its k-mesh is 3×3 for structures and 3×3 for energies, which are extrapolated from a Gaussian smearing of 0.2 eV. Each energy had a search for lower electronic states. rev-vdW-DF2's also tested for a magnet, and the other methods have spin only where it found one. Free molecules and solids were relaxed in rev-vdW-DF2 too, in cells and meshes of their own, and each method has one cutoff for them and the slab. Atoms count as bonded within 1.22 times the sum of their covalent radii plus 0.1 Å, and hollows of different stacking aren't told apart. Wavenumbers are with the slab held still, so by the reduced mass the stretch of a bond to one of its atoms is too low, by up to about half where that atom is much the lighter.", "search": "The learned potential PET-MAD relaxed 32 starts, which were made by docking it at random sites. Another learned potential relaxed 48 more starts. DFT relaxed 1 of the proposed structures.", "known_errors": ["Against 9 binding energies of H, O and small molecules on Ru, Rh and Ir, derived from measurements, the mean absolute error was 0.33 eV (29% of the mean size) in rev-vdW-DF2, 0.49 (43%) in r²SCAN+rVV10, 0.33 (29%) in optB88-vdW and 0.29 (25%) in RPBE. In rev-vdW-DF2, all of them were too strong. RPBE's error is mostly that of NH₃ and two alkanes, which it binds too weakly or not at all. In rev-vdW-DF2, 7 differences between them of over 0.2 eV (0.61 on average) were 25% off, and 100% had the right sign. So rev-vdW-DF2 missed our pass mark (0.2 eV and 25%, with differences under 50% off and 85% right in sign). Trends between faces are barely tested. No measured case had a halogen, a precursor or a large ligand, or was on Mo or a compound.", "No measured case had B, Si, P, a bare cluster or a C–C scission, and the error in an energy of formation grows with each atom.", "A random 75 early fragments were searched again, about three times as hard and from another seed. In rev-vdW-DF2 that found a state over 0.1 eV lower (3% of a mean formation energy) in 6 of them, by at most 0.8 eV. The larger ones among them had had about 50 to 65 starts on PET-MAD, where later ones have 112."], "formation_energy_eV": {"reaction": "BH3(g) → B* + 1.5 H2(g)", "rev-vdW-DF2": -1.21, "r²SCAN+rVV10": -1.39, "optB88-vdW": -1.05, "RPBE": -1.02, "range": "0.37 eV, 32% of their mean size (0.34 eV without RPBE)", "signs": "agree"}, "in_rev-vdW-DF2": {"bonded": "B to 4 W", "bonds_to_the_slab_Å": {"B1–W(s)": [2.1, 2.1, 2.44, 2.44]}, "bader_charge_e": -0.75, "work_function_eV": {"clean": 5.02, "with_it": 5.12}, "d_band_centre_of_the_bonded_atoms_when_clean_eV": 0.0, "largest_move_of_a_slab_atom_Å": 0.12, "wavenumbers_cm-1": "269 548 620", "structure_Å": "B1 0.00 0.00 1.22; W(s) -1.77 1.25 0.09; W(s) -0.98 -1.39 -0.01; W(s) 0.99 1.39 -0.01; W(s) 1.77 -1.25 0.09"}, "run_times": ["a search for a fragment's poses with the learned potential PET-MAD (65 atoms): 36 s on 16 vCPUs (AMD EPYC).", "relaxations with a learned potential, and not DFT (65 atoms): 3 s on one shared H100.", "rev-vdW-DF2 relaxation of a slab, 2 runs (64 to 65 atoms): 78 to 91 s each on 16 vCPUs (AMD EPYC, Intel Xeon).", "rev-vdW-DF2 single point on a slab, with a search for lower electronic states, 3 runs (64 to 65 atoms): 62 to 666 s each on 16 vCPUs (AMD EPYC, Intel Xeon).", "r²SCAN+rVV10 single point on a slab, with a search for lower electronic states, 2 runs (64 to 65 atoms): 126 to 130 s each on 16 vCPUs (AMD EPYC).", "optB88-vdW single point on a slab, with a search for lower electronic states, 2 runs (64 to 65 atoms): 53 to 110 s each on 16 vCPUs (Intel Xeon).", "RPBE single point on a slab, with a search for lower electronic states, 2 runs (64 to 65 atoms): 28 to 32 s each on 16 vCPUs (AMD EPYC, Intel Xeon).", "rev-vdW-DF2 force constants of an adsorbate by finite differences in the DFT code (65 atoms): 146 s on 16 vCPUs (AMD EPYC)."]}